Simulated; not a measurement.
{"formula": "VZnGa", "space_group": "P4/nmm", "property": "optical response and colour of a metal", "method": {"name": "r²SCAN", "program": "dft", "known_error": "In our tests on 21 metals, its reflectance near 633 nm missed the measured one by 4 percentage points in the median, but by 19 to 28 in copper, TiN and AuAl₂, and in an earlier test by 38 in VN."}, "notes": ["The spectrum is that of independent particles, without local fields or spin–orbit coupling. The free electrons' damping isn't calculated, but taken as 0.1 eV. The transitions between bands are smeared by 0.1 eV, and their lifetimes, which would smooth peaks and dips, are left out.", "A reflectance is a flat surface's at normal incidence, and the colour is that of its mirror reflection in daylight. They and ε are means over polarisations. The film is free-standing and has that mean ε, and the sunlight is AM1.5G. The sphere is far smaller than the wavelength, and a value for a range is a mean over photon energy. The dip is the lowest clear local minimum from 390 to 750 nm, and its place is only rough.", "These are the figures of the magnetic order that is given, and can change much with that order. The plasma energy and colour can be far off if the moments are false.", "The lowest plasmon is taken as the first energy at which ε₁ rises through zero with an ε₂ under 2, or under 5 if that zero is sharp. The strongest peak of energy loss can lie far higher. Over 8 eV ε₁ often grazes zero, so the plasmon can be many eV wide, and another zero could have counted. Its energy hasn't been tested against measurement."], "caution": "The crystal's structure or ground state is in some doubt; see the notes after the results.", "structure": {"origin_choice": 2, "cell": {"a": 3.273, "c": 8.2}, "sites": [["V", "2c", 0.25, 0.25, 0.0743], ["Zn", "2c", 0.25, 0.25, 0.4142], ["Ga", "2c", 0.25, 0.25, 0.7538]], "relaxed_in": "r²SCAN", "starting_structure": "a calculated one from the Alexandria database"}, "values": {"unscreened_plasma_energy_of_free_electrons_eV": 3.66, "least_unscreened_plasma_energy_over_polarisations_eV": 2.59, "polarisation_of_plasmon_and_onset": "across c", "lowest_plasmon_eV": 15.91, "interband_onset_eV": null, "reflectance_percent": {"450 nm": 66, "550 nm": 61, "633 nm": 59, "650 nm": 60}, "permittivity_at_633_nm": {"ε1": 7.2, "ε2": 34}, "dip_in_reflectance": {"wavelength_nm": 610, "reflectance_percent": 58}, "interband_ε2": {"0.5 eV": 28, "0.75 eV": 21, "1 eV": 25, "1.25 eV": 28, "1.5 eV": 36, "2 eV": 33, "3 eV": 26, "5 eV": 9.2}, "colour_CIELAB": {"L*": 82, "a*": 0, "b*": -4, "C*": 4}, "sunlight_absorbed_by_an_opaque_piece_percent": 40, "daylight_through_a_10_nm_film_percent": 11, "width_of_hyperbolic_range_eV": 0.0, "absorption_of_a_small_sphere_in_water_um2_per_um3": {"400 to 700 nm": 7.2, "700 to 1350 nm": 2.6}, "mean_interband_ε2_from_800_to_2500_nm": 27}, "ground_state": {"method": "r²SCAN", "program": "dft", "energy_above_hull_meV_per_atom": 107, "magnetic_order": "antiferromagnetic"}, "notes_on_the_results": {"notes": ["The free electrons' plasma energy is 3.66 eV (4.1 across c and 2.6 along c). The plasmon is given for light polarised across c, where the crystal conducts best. That polarisation's ε₁ first rises through zero at 0.77 eV, but with an ε₂ of 30 that is too damped to count as a plasmon. The lowest zero that is sharp, or has little loss, is the plasmon at 15.91 eV.", "Up to 8 eV, the mean ε₂ of the transitions between bands has a local peak of 47 at 1.7 eV. For light polarised across c, the ε₂ of the transitions between bands is already over 1 at 0.3 eV, the lowest energy that is looked at, so no onset is given. A clear window, in which it stays under 1 just above the plasmon, is looked for only where the plasmon lies under 5 eV.", "At 633 nm, depending on the polarisation, it reflects 62% across c and 54% along c, a contrast of 7 points by the unrounded values.", "The absorption of a small sphere of it in water has no strong, clear peak between 0.5 and 5 eV, but rises to 49 μm² per μm³ by 5 eV. The sphere's plasmon needs ε₁ near −3.5 and a small ε₂.", "From 2.28 eV to 3.04 eV, ε₁ is negative for one polarisation and positive for another, and that is the widest of several such stretches. But to count as hyperbolic it has to be larger in size than ε₂ in both, and no such range is 0.05 eV wide. Within that stretch it comes nearest at 2.72 eV, where ε is −14 + 33i across c and 9.3 + 31i along c.", "The remaining notes are on the crystal's structure and ground state.", "Only some starts reach its moments, and DFT often gives such a metal moments that the real one lacks, so this one's may not be real."]}, "run_times": {"this_property": ["r²SCAN single point with independent-particle optics (6 atoms, 968 k-points, 484-point k-mesh for the optics, 78 bands, k·p interpolation between the k-points, spin-polarised): 1.7 min on 4 vCPUs (AMD EPYC)."]}}